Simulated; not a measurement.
{"fragment": "CH2CCHCCH", "formula": "C5H4", "face": "NiSi(010)", "about": "Part of a network of reactions for the thermal atomic layer deposition of NiSi on itself. The slab was cut from the crystal at rev-vdW-DF2's lattice (a = 5.156, b = 3.364, c = 5.600 Å), and is 6.7 Å thick, with its lowest 40% of atoms held and Ni and Si outermost. In rev-vdW-DF2 its surface energy is 16% above that of the lowest face that was tried, (111), at chemical potentials midway between those of the film's equilibria with its two neighbouring solids. In rev-vdW-DF2's tests of this slab with Cl, CO and an adatom, a finer k-mesh than the energies' moved an energy of adsorption by up to 0.01 eV (0.9%), a wider cell (where the site was the same) by 0.05 eV (3.9%), and more held layers by 0.03 eV (2.3%), where the percentages are of those energies' mean size. Large adsorbates in the wide cell also shift the top atoms sideways, by up to 0.5 Å, which those tests don't cover. ", "method": "Plane-wave PAW DFT. rev-vdW-DF2 made the structures and vibrations, from starts that learned potentials proposed, and r²SCAN+rVV10, optB88-vdW and RPBE are single points on those structures. optB88-vdW is close kin to rev-vdW-DF2, so their agreement shows little, and RPBE has no dispersion, so it binds large fragments too weakly. A star marks what is adsorbed. Each fragment is alone in its cell on a clean face, where a film that grows is crowded and rough. Energies are electronic, with no zero-point energy unless they say so. The slab is Ni40Si40, with its lowest 32 atoms held, in a cell of 1.16 nm² by 22.5 Å, with a dipole correction. Its k-mesh is 2×2 shifted for structures and 3×3 shifted for energies, which are extrapolated from a Gaussian smearing of 0.2 eV. Each energy had a search for lower electronic states. rev-vdW-DF2's also tested for a magnet, and the other methods have spin only where it found one. Free molecules and solids were relaxed in rev-vdW-DF2 too, in cells and meshes of their own, and each method has one cutoff for them and the slab. Atoms count as bonded within 1.22 times the sum of their covalent radii plus 0.1 Å, and hollows of different stacking aren't told apart. Wavenumbers are with the slab held still, so by the reduced mass the stretch of a bond to one of its atoms is too low, by up to about half where that atom is much the lighter.", "search": "The learned potential PET-MAD relaxed 112 starts, which were made by docking it at random sites. It then tried 96 changes to the lowest. Another learned potential relaxed 144 more starts. DFT relaxed 2 of the proposed structures.", "known_errors": ["Against 9 binding energies of H, O and small molecules on Ru, Rh and Ir, derived from measurements, the mean absolute error was 0.33 eV (29% of the mean size) in rev-vdW-DF2, 0.49 (43%) in r²SCAN+rVV10, 0.33 (29%) in optB88-vdW and 0.29 (25%) in RPBE. In rev-vdW-DF2, all of them were too strong. RPBE's error is mostly that of NH₃ and two alkanes, which it binds too weakly or not at all. In rev-vdW-DF2, 7 differences between them of over 0.2 eV (0.61 on average) were 25% off, and 100% had the right sign. So rev-vdW-DF2 missed our pass mark (0.2 eV and 25%, with differences under 50% off and 85% right in sign). Trends between faces are barely tested. No measured case had a halogen, a precursor or a large ligand, or was on Mo or a compound.", "A random 75 early fragments were searched again, about three times as hard and from another seed. In rev-vdW-DF2 that found a state over 0.1 eV lower (3% of a mean formation energy) in 6 of them, by at most 0.8 eV. The larger ones among them had had about 50 to 65 starts on PET-MAD, where later ones have 112."], "first_starts_that_became_something_else_on_PET-MAD": {"CH2CCCCH* + H*": 2, "cyclo[CCH(CCH)CH2]*": 1}, "adsorption_energy_eV": {"reaction": "CH2CCHCCH(g) → CH2CCHCCH*", "rev-vdW-DF2": -4.48, "r²SCAN+rVV10": -5.05, "optB88-vdW": -4.28, "RPBE": -3.07, "range": "1.98 eV, 47% of their mean size (0.77 eV without RPBE)", "signs": "agree"}, "formation_energy_eV": {"reaction": "5 CH4(g) → CH2CCHCCH* + 8 H2(g)", "rev-vdW-DF2": 4.88, "r²SCAN+rVV10": 5.29, "optB88-vdW": 4.95, "RPBE": 6.57, "range": "1.69 eV, 31% of their mean size (0.41 eV without RPBE)", "signs": "agree"}, "desorption": {"about": "Whole, by detailed balance with an ideal gas, assuming that every collision sticks with no barrier, on 15 sites a nm². It may react sooner. The adsorbate's atoms vibrate harmonically on a rigid slab, with imaginary modes and those under 50 cm⁻¹ raised to that, which understates the entropy of what is loosely bound.", "°C": [200, 300, 400], "rev-vdW-DF2_zero_point_change_on_adsorbing_eV": 0.1, "free_energy_of_adsorption_at_10_Pa_eV": {"rev-vdW-DF2": [-2.83, -2.49, -2.15], "r²SCAN+rVV10": [-3.4, -3.06, -2.72], "optB88-vdW": [-2.63, -2.29, -1.95], "RPBE": [-1.43, -1.08, -0.74]}, "log10_rate_constant_per_s": {"rev-vdW-DF2": [-26.2, -17.9, -12.2], "r²SCAN+rVV10": [-32.2, -22.9, -16.4], "optB88-vdW": [-24.1, -16.2, -10.7], "RPBE": [-11.2, -5.6, -1.6], "range": [21.0, 17.3, 14.8], "range_without_RPBE": [8.1, 6.7, 5.7]}}, "in_rev-vdW-DF2": {"bonded": "C to 2 Si; C to 2 Ni; C to 1 Ni; C to 1 Ni and 1 Si; C to 1 Si", "bonds_to_the_slab_Å": {"C1–Si(s)": [1.97, 1.99], "C3–Ni(s)": [1.95, 2.08], "C4–Ni(s)": [2.08], "C6–Si(s)": [1.87], "C6–Ni(s)": [2.15], "C7–Si(s)": [1.96]}, "own_bonds_Å": {"C1–H2": 1.1, "C1–C3": 1.5, "C3–C4": 1.45, "C4–H5": 1.1, "C4–C6": 1.43, "C6–C7": 1.5, "C7–H8": 1.1, "C7–H9": 1.1}, "bader_charge_e": -2.65, "bader_charges_e": {"C1": -1.12, "H2": 0.04, "C3": -0.27, "C4": -0.08, "H5": 0.04, "C6": -0.73, "C7": -0.59, "H8": 0.02, "H9": 0.03}, "work_function_eV": {"clean": 5.01, "with_it": 4.52}, "d_band_centre_of_the_bonded_atoms_when_clean_eV": -1.77, "largest_move_of_a_slab_atom_Å": 0.4, "wavenumbers_cm-1": "183 288 299 358 422 428 474 497 547 576 621 689 791 870 948 1009 1061 1083 1109 1148 1226 1329 1378 2916 2962 2968 2982", "poses_and_their_eV_above_it_on_the_structures_mesh": [["C to 2 Si; C to 2 Ni; C to 1 Ni; C to 1 Ni and 1 Si; C to 1 Si", 0.0], ["C to 1 Ni and 1 Si; C to 1 Si (×3)", 0.3]], "structure_Å": "C1 0.00 0.00 1.31; H2 -0.35 0.29 2.31; C3 1.42 -0.47 1.21; C4 2.51 0.23 1.86; H5 2.30 1.02 2.59; C6 3.84 0.05 1.39; C7 5.01 0.94 1.72; H8 4.70 1.84 2.28; H9 5.76 0.40 2.33; Si(s) 0.31 1.48 0.00; Si(s) -1.37 -0.79 0.13; Ni(s) 1.78 -1.88 -0.09; Ni(s) 2.50 0.62 -0.19; Si(s) 3.97 -1.18 -0.01; Si(s) 5.96 1.50 0.11"}, "run_times": ["a search for a fragment's poses with the learned potential PET-MAD (89 atoms): 667 s on 16 vCPUs (AMD EPYC).", "relaxations with a learned potential, and not DFT (89 atoms): 27 s on one shared H100.", "rev-vdW-DF2 relaxation of a slab, 3 runs (80 to 89 atoms): 40 to 103 s each on 16 vCPUs (Intel Xeon).", "rev-vdW-DF2 single point on a slab, with a search for lower electronic states, 3 runs (80 to 89 atoms): 25 to 372 s each on 16 vCPUs (AMD EPYC, Intel Xeon).", "r²SCAN+rVV10 single point on a slab, with a search for lower electronic states, 2 runs (80 to 89 atoms): 243 to 756 s each on 16 vCPUs (Intel Xeon).", "optB88-vdW single point on a slab, with a search for lower electronic states, 2 runs (80 to 89 atoms): 48 to 115 s each on 16 vCPUs (Intel Xeon).", "RPBE single point on a slab, with a search for lower electronic states, 2 runs (80 to 89 atoms): 28 to 31 s each on 16 vCPUs (AMD EPYC).", "rev-vdW-DF2 force constants of an adsorbate by finite differences in the DFT code, 2 runs (89 atoms): 426 to 502 s each on 16 vCPUs (AMD EPYC, Intel Xeon)."]}